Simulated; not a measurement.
{"formula": "Ba4TiSb4", "space_group": "P4_2/nmc", "property": "point defect", "of": {"defect": "Te on Sb's site"}, "method": {"name": "DD-RSH-CAM supercell at one k-point, with the atoms held where r²SCAN+rVV10 left them after a search in PBEsol, and corrected for its size", "program": "VASP 6.6.1, with our DFT code for the band gap and the permittivities, and pydefect 0.10.1 for the correction", "known_error": "Seventeen donors' levels were 0.19 eV from measured ones on average, but the six deeper than 0.1 eV were 0.4 off and the worst 1.7."}, "notes": ["Charges from +1 to −1 were calculated, in a supercell of 54 atoms whose images lie 10.0 Å apart. There, at one mean-value k-point, away from Γ, VASP relaxed nine defect structures with PBEsol, and then, with r²SCAN+rVV10, the best at each charge that the defect held. A relaxation stops, often at its first step in the second functional, once it is predicted to gain under 4 meV more in the first or 8 meV in the second, and that gain is counted. One that runs out of steps may have up to 50 meV left. The size correction (after Kumagai and Oba) uses a static permittivity of 16.5 to 17.0 by axis.", "The exact exchange is cut off at 8.0 Å, the radius of a sphere of the supercell's volume, but the nearest images lie only 10.0 Å apart. A bond's or an ion's electrons spread over an Å or two, so they partly exchange with their own copies, which lowers the valence band, and can put a level in DD-RSH-CAM too high in the gap by perhaps 0.2 eV.", "The remaining notes are on the crystal's structure and ground state.", "Without spin–orbit coupling, a narrow gap in r²SCAN+rVV10 of a compound of Sb, Te, Hg or Tl can be too wide as well as too narrow.", "With spin–orbit coupling a gap in r²SCAN+rVV10 is usually too narrow, so it needn't be nearer the real one than the gap without."], "caution": "Some of these results are doubtful; see the notes after them.", "values": {"stable_charges": null, "transition_levels": null}, "structure": {"origin_choice": 2, "cell": {"a": 9.975, "c": 7.267}, "sites": [["Ba", "8g", 0.25, 0.0228, 0.5653], ["Ti", "2a", 0.75, 0.25, 0.75], ["Sb", "8g", 0.25, 0.5249, 0.0484]], "relaxed_in": "r²SCAN+rVV10", "starting_structure": "a calculated one from the Alexandria database"}, "ground_state": {"method": "r²SCAN+rVV10", "program": "our DFT code", "energy_above_hull_meV_per_atom": 17, "magnetic_order": "none"}, "notes_on_the_results": {"notes": ["VASP then ran DD-RSH-CAM on four of the defect's structures and on the perfect cell, with the atoms held. Those are the states that were stable in r²SCAN or might become so, and the hybrid hasn't tested any other charge. The valence-band top is the perfect cell's highest level, moved by r²SCAN's step from its k-point to the true top, and the gap of 1.2 eV is DD-RSH-CAM's by our DFT code. These values leave out spin–orbit coupling, which narrows the ground state's gap by 0.15 eV. DD-RSH-CAM's share of exact exchange falls from 100% at short range to 11% at long range, which is the inverse of the crystal's electronic permittivity, and is half way between at 0.4 Å. Where a band edge is made of d levels whose shell isn't full, DD-RSH-CAM's gap can be far too wide: by 1 to 3 eV in the monoxides from MnO to NiO (Liu et al., 2020, J. Phys.: Condens. Matter 32, 015502). In our tests it is 0.7 eV too wide in TiO₂, whose shell is empty, and in LiCoO₂, whose cobalt has no moment, it is 6.5 eV where HSE06 gives 4.2.", "Its levels in DD-RSH-CAM aren't settled, since the exact exchange reaches too far for a supercell of this shape.", "Counting from the valence-band top, the study from r²SCAN+rVV10's energies, in HSE06's gap of 1.1 eV, has (+1/0) at 0.82 eV. That puts (+1/0) 0.26 eV below HSE06's conduction-band bottom.", "These further numbers aren't settled. By DD-RSH-CAM's own states, at +1, 0 and −1, (+1/0) lies 0.40 eV above the valence-band top.", "The remaining notes are on the crystal's structure and ground state.", "Another structure of this formula, one built by analogy with a form of Ba₄TiAs₄, in space group P-43n, lies 17 meV per atom below the crystal."]}, "run_times": {"this_property": ["Our DFT code, r²SCAN DFPT permittivity and Born charges with their ground state (18 atoms, 54 k-points, further k-points of its own for the field's response): 1.9 min on 16 vCPUs (Intel Xeon).", "Our DFT code, RPA@r²SCAN dielectric matrix at one q-point with its ground state (18 atoms, 2 k-points, 3,017 empty bands, 100 eV screening cutoff): 2.5 min on 16 vCPUs (AMD EPYC).", "Our DFT code, DD-RSH-CAM single point (18 atoms, 36 k-points): 3.8 min on 32 vCPUs (Intel Xeon).", "Our DFT code, DD-RSH-CAM's screened stand-in single point with band energies (18 atoms, 36 k-points, bands at 5 k-points): 7.2 min on 32 vCPUs (Intel Xeon).", "Our DFT code, r²SCAN single point, 2 runs (18 atoms): 16 s (16 k-points) and 27 s (54 k-points) on 4 vCPUs (AMD EPYC).", "Our DFT code, r²SCAN single point with band energies, 3 runs (18 atoms, 54 k-points): from 12 s (bands at 9 k-points) to 19 s (bands at 38 k-points) on 16 vCPUs (AMD EPYC), summing to 43 s.", "Our DFT code, HSE06 single point with band energies (18 atoms, 36 k-points, bands at 5 k-points): 5.9 min on 32 vCPUs (Intel Xeon).", "Our DFT code, r²SCAN single point with band energies (18 atoms, 36 k-points, bands at 4 k-points): 32 s on 4 vCPUs (Intel Xeon).", "Our DFT code, r²SCAN DFPT Γ-point phonons, permittivity and Born charges with their ground state (18 atoms, 54 k-points, further k-points of its own for the field's response): 1.8 min on 16 vCPUs (AMD EPYC).", "pydefect, finite-size charge corrections, 14 runs: 2 to 5 s each on 4 vCPUs, summing to 38 s.", "Its runs, timed or not, include those on the perfect crystal, and the semilocal search for the defect's structures."]}}